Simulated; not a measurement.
{"formula": "Ba3(BO3)P", "space_group": "P6_3/mmc", "property": "point defect", "of": {"defect": "Be on B's site"}, "method": {"name": "HSE06 supercell at one k-point, with the atoms held where r²SCAN left them after a search in PBEsol, and corrected for its size", "program": "VASP 6.6.1, with our DFT code for the band gap and the permittivities, and pydefect 0.10.1 for the correction", "known_error": "Only two deep acceptors' levels were checked, which were 0.06 and 0.13 eV deeper than measured."}, "notes": ["Charges from +1 to −1 were calculated, in a supercell of 48 atoms whose images lie 9.6 Å apart. There, at one mean-value k-point, away from Γ, VASP relaxed seven defect structures with PBEsol, and then, with r²SCAN, the best at each charge that the defect held. A relaxation stops, often at its first step in the second functional, once it is predicted to gain under 4 meV more in the first or 8 meV in the second, and that gain is counted. One that runs out of steps may have up to 50 meV left. The size correction (after Kumagai and Oba) uses a static permittivity of 14.5 to 15.4 by axis.", "Only the nearest neighbours are listed, so longer bonds may be left out.", "A shallow level's depth isn't the hybrid's own, since the model takes its mass and permittivity from the study in r²SCAN.", "The remaining notes are on the crystal's structure and ground state.", "The gap in r²SCAN is typically 20 to 30% too narrow, by our tests."], "caution": "Some of these results are doubtful; see the notes after them.", "values": {"host_band_gap_eV": 2.27, "stable_charges": [0, -1], "transition_levels": [{"charges": "0/-1", "above_valence_band_eV": 0.05, "below_conduction_band_eV": 2.22, "kind": "shallow acceptor"}]}, "structure": {"cell": {"a": 5.515, "c": 13.615}, "sites": [["Ba", "2b", 0, 0, 0.25], ["Ba", "4f", "1/3", "2/3", 0.5989], ["B", "2c", "1/3", "2/3", 0.25], ["P", "2a", 0, 0, 0], ["O", "6h", 0.4785, 0.957, 0.25]], "relaxed_in": "r²SCAN", "starting_structure": "a measured one from the Crystallography Open Database"}, "ground_state": {"method": "r²SCAN", "program": "our DFT code", "energy_above_hull_meV_per_atom": 0, "magnetic_order": "none"}, "notes_on_the_results": {"notes": ["VASP then ran HSE06 on two of the defect's structures and on the perfect cell, with the atoms held. Those are the states that were stable in r²SCAN or might become so, and the hybrid hasn't tested any other charge. The valence-band top is the perfect cell's highest level, moved by r²SCAN's step from its k-point to the true top, and the gap of 2.3 eV is HSE06's by our DFT code.", "As the Fermi level rises through the gap, the defect's charge goes from 0 to −1. (0/−1) is shallow: no deeper state of its hole was found, and a hydrogen-like model with a calculated band mass of 0.77 free-electron masses binds it by roughly 0.048 eV. No positive state was found to be stable in the gap.", "Counting from the valence-band top, the study from r²SCAN's energies, in the same gap, has (0/−1) shallow, about 0.048 eV from the valence-band top by a hydrogen-like model.", "At a charge of −1, it has 3 O at 1.54 Å, where B had 3 O at 1.39 Å.", "In HSE06 some of the charge is in a band at a charge of 0, so that state is left out.", "These further numbers aren't settled. A state at a charge of 0 isn't counted, since some of the charge is in a band. If it is counted, then by HSE06's own states, at 0 and −1, (0/−1) lies 0.07 eV inside the valence band. The energy of so spread a hole depends on the cell. At its one k-point, the perfect crystal's highest filled level lies 0.31 eV below the valence-band top, and the hole gains up to 0.12 eV by exchange with itself."]}, "run_times": {"this_property": ["Our DFT code, r²SCAN single point (16 atoms, 32 k-points): 7 s on 4 vCPUs (AMD EPYC).", "Our DFT code, HSE06 single point with band energies (16 atoms, 32 k-points, bands at 1 k-point): 40 s on 16 vCPUs (AMD EPYC).", "Our DFT code, r²SCAN single point with band energies (16 atoms, 81 k-points, bands at 4 k-points): 11 s on 4 vCPUs (AMD EPYC).", "Our DFT code, r²SCAN DFPT Γ-point phonons, permittivity and Born charges with their ground state (16 atoms, 50 k-points, further k-points of its own for the field's response): 51 s on 16 vCPUs (AMD EPYC).", "pydefect, finite-size charge corrections, 8 runs: 2 to 3 s each on 4 vCPUs, summing to 18 s.", "Its runs, timed or not, include those on the perfect crystal, and the semilocal search for the defect's structures."]}}